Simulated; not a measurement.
{"formula": "Sc4Ni2Pt", "space_group": "R-3m", "property": "plasma frequency and Fermi velocity", "method": {"name": "r²SCAN", "program": "The DFT code and BoltzTraP2 26.3.1", "known_error": "In our tests on 28 metals, its plasma frequencies missed the measured ones by 13% in the median and were mostly too high, most of all in the magnets Fe and FeSn, at 1.7 and 2.6 times the measured."}, "notes": ["BoltzTraP2 interpolated the bands from 169 irreducible k-points. The sums over the Fermi surface are at 300 K, without spin–orbit coupling. The plasma frequency is Drude's, unscreened. All electrons are taken to have one mean free path λ, which isn't calculated. Correlations that make electrons heavier are left out."], "values": {"plasma_frequency_eV": 3.5, "rms_fermi_velocity_1e5_m_per_s": 3.6, "resistivity_times_mean_free_path_1e-16_ohm_m2": 15.3, "lowest_plasma_frequency_eV": 3.49, "highest_plasma_frequency_eV": 3.51, "resistivity_times_mean_free_path_along_best_axis_1e-16_ohm_m2": 15.2, "resistivity_times_mean_free_path_along_worst_axis_1e-16_ohm_m2": 15.3}, "structure": {"cell": {"a": 4.486, "c": 21.662}, "sites": [["Sc", "6c", 0, 0, 0.1288], ["Sc", "6c", 0, 0, 0.3807], ["Ni", "6c", 0, 0, 0.2542], ["Pt", "3a", 0, 0, 0]], "relaxed_in": "r²SCAN", "starting_structure": "a calculated one from the Alexandria database"}, "ground_state": {"method": "r²SCAN", "program": "dft", "energy_above_hull_meV_per_atom": 82, "magnetic_order": "none"}, "notes_on_the_results": {"notes": ["The plasma frequency is 3.49 eV in the ab plane and 3.51 along c, with a root mean square of 3.50. On their own k-mesh, these sums have 0.65 states per eV and atom at the Fermi level.", "The resistivity times λ is 15.3 × 10⁻¹⁶ Ω m² in the ab plane and 15.2 along c, with a harmonic mean of 15.3."]}, "run_times": {"this_property": ["r²SCAN single point with band energies, 2 runs (7 atoms, 392 k-points): 24 s (bands at 88 k-points) and 29 s (bands at 169 k-points) on 4 vCPUs (Intel Xeon).", "r²SCAN single point with band energies (7 atoms, 392 k-points, bands at 320 k-points): 14 s on 16 vCPUs (Intel Xeon).", "BoltzTraP2, band interpolation and Boltzmann transport, 2 runs (7 atoms, 4 bands): 3 s (88 irreducible k-points) and 3 s (169 irreducible k-points) on 4 vCPUs (Intel Xeon).", "Together these used 7.7 vCPU-minutes."]}}